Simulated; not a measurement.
{"case": "Se in place of Ge or Si at the interface of Si₀.₇₅Ge₀.₂₅ on Si(001)", "method": "The results below are calculated by density functional theory, and not measured. Each follows the name of its functional. The learned potential PET-MAD relaxed 225 starting structures. From its lowest and displacements of the best, r²SCAN in our DFT code (PAW, 500 eV, Gaussian smearing of 0.1 eV) relaxed 24 to 0.02 eV/Å on a shifted 3×3 k-mesh, and gave the listed sites' values on 7×7. The cell keeps the clean superlattice's size. HSE06, also in our DFT code, ran on the whole cell at r²SCAN's structures. Its value is its difference from r²SCAN on 3×3, added to r²SCAN's. Taking that on 2×2 instead moves the energies and shifts that are given by up to 0.01 eV. Band edges are the bulk crystal's in the same functional, placed in the cell by the potential at its atoms. For the lower density, only each region's lowest site, and any undistorted rival of a distorted one, were relaxed again by r²SCAN in a wider cell, with spin where they had it and values on 4×4. The meshes leave a change of under about 0.03 eV between the densities unresolved. A site has spin only where a moment is given. Nothing has spin–orbit coupling.", "check_against_measurements": "Eight partition energies, of B, P and As between Si or Ge and SiGe and of Be and Zn at junctions on GaAs and InP, were compared with values worked out from measured concentrations, after scaling to the measured alloy where that differed. r²SCAN had the preferred side right in all eight and missed them by 0.05 eV (root mean square), and HSE06 by 0.07 eV, against 0.12 eV for guessing no preference. Arsenic was tested only against Ge, and the values on Si are means over two ordered alloys, of which that with 25% Ge gave P no preference. No measurement tested the segregation energies to the interface itself, the shifts, the offsets, any interstitial, any other dopant or host, or any other sort of junction.", "numerical_checks": "In 13 cases at such junctions, r²SCAN single points in VASP came within 0.02 eV of our DFT code's for one segregation energy each and any shift, and a finer k-mesh moved those by up to 0.02 eV. A longer search found no lower site for that energy. In eight more, with Li, Na, Cu, Br, Tl, Pb, Sc and Cd, r²SCAN in VASP came within 0.03 eV.", "limits": "This is one ordered interface at 0 K, with one dopant atom in each cell. It has no steps, dislocations, vacancies, clusters or second phases, which can dominate a real sample, and nothing tests whether so much of the dopant would dissolve.", "interface": "Calculated figures here are r²SCAN's, unless another method is named. The cell is a coherent (001) superlattice of 27 Å of Si and 28 Å of Si₀.₇₅Ge₀.₂₅, in the diamond structure, at r²SCAN's lattice constant of Si (a = 5.444 Å). The Si₀.₇₅Ge₀.₂₅ is compressed by 0.9% in the plane. The Si₀.₇₅Ge₀.₂₅ is an ordered stand-in for the random alloy, in which every atom has one Ge and three Si neighbours. Its planes come in pairs, alternately of pure Si and half Ge, and it ends at both faces in one plane of pure Si. The atoms and the period were relaxed in r²SCAN from the ideal lattice's sites. No intermixed or stepped interface was tried, and there are no dislocations.", "definitions": "The segregation energy is that of the cell with Se on the lowest site found at the interface, less that with it on the lowest found in one side's interior, both in place of Ge or Si. It is negative where the dopant prefers the interface, which reaches from about 3.6 Å under the boundary to 2.8 Å over it. The boundary is the height at which Si, below, meets Si₀.₇₅Ge₀.₂₅. The energies in sites count from that lowest site at the interface. Every cell is neutral and has one dopant, so in an interior too the dopants form a sheet. Its carriers can pass to the other side, 1 to 2 nm away, so that reference isn't a bulk crystal's at a set Fermi level. The shift is the rise that the dopant gives to the bands of Si₀.₇₅Ge₀.₂₅ against those of Si, from the electrostatic potential at each side's deep atoms, followed along its slope to the boundary. Only one of the cell's two interfaces is doped. An offset is the edge of Si₀.₇₅Ge₀.₂₅ less that of Si. Se was also tried as an interstitial, with DFT only where the potential put that near the lowest. Sites that replace different atoms are compared at the chemical potentials that the crystals Si and Si₃Ge set.", "warnings": ["The alloy is one ordered arrangement. In r²SCAN two such alloys on Si departed from a steady trend with Ge by about 0.1 eV in the conduction offset and 0.06 eV in donors' energies, so smaller values needn't have a random alloy's sign.", "Some of these results are doubtful; see the notes after them."], "dopant_density_in_1e14_per_cm2": 1.69, "segregation_energy_eV": {"from the interior of Si": {"r2SCAN": -0.05, "HSE06": -0.05}, "from the interior of Si₀.₇₅Ge₀.₂₅": {"r2SCAN": 0.01, "HSE06": 0.01}}, "band_offset_shift_eV": {"r2SCAN": null, "HSE06": null}, "lowest_site_at_the_interface": {"relaxed_in": "r2SCAN", "place": "the second atomic layer of Si₀.₇₅Ge₀.₂₅", "sort": "in place of Ge", "height_over_the_boundary_A": 2.0, "neighbours": "3 Si at 2.53 to 2.54 Å and 1 Ge at 2.67 Å", "replaces_atom": 85}, "partition_energy_eV": {"inside Si₀.₇₅Ge₀.₂₅ less inside Si": {"r2SCAN": -0.05, "HSE06": -0.06}}, "band_offsets_eV": {"r2SCAN": {"clean": {"valence": 0.17, "conduction": -0.06}}, "HSE06": {"clean": {"valence": 0.2, "conduction": -0.05}}}, "at_a_lower_density_in_r2SCAN": {"dopant_density_in_1e14_per_cm2": 0.84, "segregation_energy_eV": {"from the interior of Si": -0.07, "from the interior of Si₀.₇₅Ge₀.₂₅": 0.02}, "band_offset_shift_eV": null, "neighbours_at_the_interface": "3 Si at 2.53 Å and 1 Ge at 2.66 Å"}, "sites": [{"relaxed_in": "r2SCAN", "place": "the interior of Si", "sort": "in place of Si", "height_over_the_boundary_A": -14.3, "neighbours": "4 Si at 2.56 Å", "replaces_atom": 37, "counts_as_the_interface": false, "energy_eV": {"r2SCAN": 0.05, "HSE06": 0.05}}, {"relaxed_in": "r2SCAN", "place": "the sixth atomic layer of Si", "sort": "in place of Si", "height_over_the_boundary_A": -7.5, "neighbours": "4 Si at 2.55 to 2.56 Å", "replaces_atom": 57, "counts_as_the_interface": false, "energy_eV": {"r2SCAN": 0.05}}, {"relaxed_in": "r2SCAN", "place": "the third atomic layer of Si", "sort": "in place of Si", "height_over_the_boundary_A": -3.4, "neighbours": "4 Si at 2.55 to 2.56 Å", "replaces_atom": 69, "counts_as_the_interface": true, "energy_eV": {"r2SCAN": 0.04, "HSE06": 0.05}, "band_offset_shift_eV": {"r2SCAN": null, "HSE06": null}}, {"relaxed_in": "r2SCAN", "place": "the second atomic layer of Si", "sort": "in place of Si", "height_over_the_boundary_A": -2.0, "neighbours": "4 Si at 2.55 to 2.56 Å", "replaces_atom": 73, "counts_as_the_interface": true, "energy_eV": {"r2SCAN": 0.04}, "band_offset_shift_eV": {"r2SCAN": null}}, {"relaxed_in": "r2SCAN", "place": "the first atomic layer of Si", "sort": "in place of Si", "height_over_the_boundary_A": -0.7, "neighbours": "4 Si at 2.55 to 2.57 Å", "replaces_atom": 77, "counts_as_the_interface": true, "energy_eV": {"r2SCAN": 0.09}, "band_offset_shift_eV": {"r2SCAN": null}}, {"relaxed_in": "r2SCAN", "place": "the first atomic layer of Si₀.₇₅Ge₀.₂₅", "sort": "in place of Si", "height_over_the_boundary_A": 0.7, "neighbours": "3 Si at 2.53 to 2.55 Å and 1 Ge at 2.67 Å", "replaces_atom": 81, "counts_as_the_interface": true, "energy_eV": {"r2SCAN": 0.05}, "band_offset_shift_eV": {"r2SCAN": null}}, {"relaxed_in": "r2SCAN", "place": "the second atomic layer of Si₀.₇₅Ge₀.₂₅", "sort": "in place of Ge", "height_over_the_boundary_A": 2.0, "neighbours": "3 Si at 2.53 to 2.54 Å and 1 Ge at 2.67 Å", "replaces_atom": 85, "counts_as_the_interface": true, "energy_eV": {"r2SCAN": 0.0, "HSE06": 0.0}, "band_offset_shift_eV": {"r2SCAN": null, "HSE06": null}}, {"relaxed_in": "r2SCAN", "place": "the interior of Si₀.₇₅Ge₀.₂₅", "sort": "in place of Si", "height_over_the_boundary_A": 11.7, "neighbours": "3 Si at 2.51 to 2.56 Å and 1 Ge at 2.67 Å", "replaces_atom": 113, "counts_as_the_interface": false, "energy_eV": {"r2SCAN": 0.09}}, {"relaxed_in": "r2SCAN", "place": "the interior of Si₀.₇₅Ge₀.₂₅", "sort": "in place of Ge", "height_over_the_boundary_A": 13.1, "neighbours": "3 Si at 2.52 to 2.55 Å and 1 Ge at 2.67 Å", "replaces_atom": 117, "counts_as_the_interface": false, "energy_eV": {"r2SCAN": -0.01, "HSE06": -0.01}}], "change_in_an_electrons_potential_energy": {"about": "In r²SCAN, with the dopant on that lowest site: the median over the other atoms in slices of 4 Å, against the deep atoms of Si.", "height_over_the_boundary_A": [-26, -22, -18, -14, -10, -6, -2, 2, 6, 10, 15, 18, 21, 26], "eV": [0.04, 0.03, 0.02, 0.01, -0.02, -0.06, -0.17, -0.31, -0.17, -0.05, 0.0, 0.02, 0.03, 0.04]}, "why_null": ["For r²SCAN's shift, HSE06's shift, the lower density's shift and a shift in sites: the doped cell has a partly filled band or bent bands, so that the shift depends on where it's read."], "structures": {"about": "Cartesian positions in Å, both relaxed in r²SCAN. The doped one has the lowest site at the interface, and began from PET-MAD's relaxed structure. Atoms count from 1.", "cell": [[7.6995, 0.0, 0.0], [0.0, 7.6995, 0.0], [0.0, 0.0, 54.8742]], "boundary_z": 27.24, "clean": ["Si 3.846 1.933 0.700", "Si -0.004 5.783 0.701", "Si 3.846 5.768 0.700", "Si -0.004 1.918 0.701", "Si 0.004 0.001 2.069", "Si 3.854 3.850 2.068", "Si 3.840 0.001 2.056", "Si -0.010 3.850 2.056", "Si 1.925 0.001 3.429", "Si 5.775 3.850 3.429", "Si 5.769 0.001 3.417", "Si 1.920 3.850 3.417", "Si 1.923 1.928 4.784", "Si 5.772 5.778 4.784", "Si 1.923 5.772 4.784", "Si 5.773 1.923 4.784", "Si 3.848 1.926 6.145", "Si -0.002 5.776 6.145", "Si 3.848 5.774 6.145", "Si -0.002 1.924 6.145", "Si -0.001 0.000 7.507", "Si 3.849 3.850 7.507", "Si 3.847 0.000 7.505", "Si -0.003 3.850 7.505", "Si 1.924 0.000 8.868", "Si 5.773 3.850 8.868", "Si 5.773 0.000 8.866", "Si 1.923 3.850 8.866", "Si 1.923 1.925 10.228", "Si 5.774 5.775 10.228", "Si 1.924 5.774 10.228", "Si 5.773 1.925 10.228", "Si 3.849 1.925 11.589", "Si -0.001 5.775 11.589", "Si 3.849 5.774 11.589", "Si -0.001 1.925 11.589", "Si -0.001 0.000 12.950", "Si 3.849 3.850 12.950", "Si 3.849 0.000 12.950", "Si -0.001 3.850 12.950", "Si 1.924 0.000 14.311", "Si 5.774 3.850 14.311", "Si 5.774 0.000 14.311", "Si 1.924 3.850 14.311", "Si 1.925 1.925 15.672", "Si 5.774 5.775 15.672", "Si 1.924 5.775 15.672", "Si 5.774 1.925 15.671", "Si 3.850 1.925 17.033", "Si 0.000 5.774 17.033", "Si 3.849 5.775 17.033", "Si 0.000 1.926 17.032", "Si 0.000 0.000 18.393", "Si 3.849 3.850 18.392", "Si 3.850 0.000 18.395", "Si 0.001 3.850 18.394", "Si 1.924 0.001 19.754", "Si 5.774 3.850 19.753", "Si 5.776 0.000 19.755", "Si 1.926 3.850 19.755", "Si 1.926 1.924 21.116", "Si 5.776 5.774 21.115", "Si 1.926 5.776 21.115", "Si 5.775 1.927 21.115", "Si 3.851 1.923 22.476", "Si 0.001 5.772 22.476", "Si 3.851 5.778 22.476", "Si 0.001 1.928 22.476", "Si -0.001 0.001 23.831", "Si 3.849 3.851 23.831", "Si 3.854 0.001 23.844", "Si 0.005 3.851 23.844", "Si 1.919 0.001 25.192", "Si 5.769 3.850 25.192", "Si 5.784 0.001 25.205", "Si 1.934 3.850 25.205", "Si 1.928 1.918 26.560", "Si 5.777 5.768 26.560", "Si 1.928 5.782 26.560", "Si 5.777 1.933 26.560", "Si 3.853 1.898 27.918", "Si 0.003 5.748 27.918", "Si 3.853 5.802 27.918", "Si 0.003 1.952 27.918", "Ge -0.027 0.001 29.292", "Ge 3.822 3.850 29.292", "Si 3.879 0.001 29.307", "Si 0.029 3.850 29.307", "Ge 1.944 0.000 30.704", "Ge 5.794 3.849 30.704", "Si 5.760 0.000 30.717", "Si 1.910 3.850 30.717", "Si 1.927 1.941 32.093", "Si 5.776 5.791 32.093", "Si 1.927 5.758 32.093", "Si 5.776 1.908 32.093", "Si 3.851 1.904 33.449", "Si 0.002 5.754 33.448", "Si 3.851 5.795 33.448", "Si 0.002 1.945 33.448", "Ge -0.022 0.000 34.829", "Ge 3.828 3.850 34.829", "Si 3.871 0.000 34.832", "Si 0.022 3.849 34.832", "Ge 1.947 -0.001 36.241", "Ge 5.796 3.849 36.241", "Si 5.756 -0.001 36.242", "Si 1.907 3.849 36.242", "Si 1.925 1.943 37.624", "Si 5.775 5.793 37.624", "Si 1.925 5.755 37.624", "Si 5.775 1.905 37.624", "Si 3.850 1.905 38.979", "Si 0.000 5.754 38.980", "Si 3.850 5.794 38.980", "Si 0.000 1.944 38.980", "Ge -0.022 0.000 40.361", "Ge 3.828 3.849 40.361", "Si 3.869 0.000 40.362", "Si 0.018 3.849 40.363", "Ge 1.946 0.000 41.774", "Ge 5.795 3.850 41.773", "Si 5.754 -0.001 41.772", "Si 1.904 3.850 41.772", "Si 1.923 1.944 43.155", "Si 5.773 5.794 43.155", "Si 1.923 5.755 43.155", "Si 5.773 1.905 43.155", "Si 3.848 1.905 44.511", "Si -0.002 5.756 44.510", "Si 3.848 5.793 44.510", "Si -0.002 1.943 44.511", "Ge -0.023 -0.001 45.893", "Ge 3.827 3.850 45.893", "Si 3.866 -0.001 45.892", "Si 0.017 3.850 45.892", "Ge 1.945 0.000 47.306", "Ge 5.795 3.850 47.306", "Si 5.752 0.000 47.302", "Si 1.901 3.849 47.302", "Si 1.922 1.945 48.687", "Si 5.772 5.795 48.686", "Si 1.922 5.754 48.686", "Si 5.772 1.904 48.686", "Si 3.847 1.909 50.042", "Si -0.003 5.758 50.042", "Si 3.847 5.791 50.042", "Si -0.003 1.941 50.041", "Ge -0.020 0.000 51.430", "Ge 3.830 3.850 51.430", "Si 3.864 0.000 51.417", "Si 0.014 3.850 51.418", "Ge 1.952 0.001 52.843", "Ge 5.801 3.850 52.842", "Si 5.745 0.000 52.828", "Si 1.895 3.850 52.828", "Si 1.921 1.952 54.216", "Si 5.771 5.802 54.217", "Si 1.921 5.748 54.217", "Si 5.771 1.899 54.217"], "doped": ["Si 3.837 1.937 0.630", "Si -0.013 5.786 0.630", "Si 3.836 5.772 0.630", "Si -0.013 1.922 0.630", "Si -0.005 0.004 1.997", "Si 3.845 3.854 1.997", "Si 3.830 0.004 1.984", "Si -0.019 3.854 1.984", "Si 1.916 0.004 3.356", "Si 5.766 3.854 3.356", "Si 5.760 0.004 3.343", "Si 1.910 3.854 3.343", "Si 1.913 1.932 4.709", "Si 5.763 5.781 4.709", "Si 1.913 5.776 4.709", "Si 5.763 1.926 4.709", "Si 3.838 1.929 6.069", "Si -0.011 5.779 6.069", "Si 3.838 5.777 6.069", "Si -0.011 1.927 6.069", "Si -0.010 0.003 7.429", "Si 3.840 3.853 7.430", "Si 3.838 0.003 7.428", "Si -0.012 3.853 7.428", "Si 1.914 0.003 8.789", "Si 5.764 3.852 8.789", "Si 5.764 0.003 8.787", "Si 1.914 3.852 8.788", "Si 1.915 1.928 10.148", "Si 5.764 5.778 10.148", "Si 1.914 5.777 10.148", "Si 5.764 1.927 10.148", "Si 3.840 1.927 11.507", "Si -0.010 5.777 11.508", "Si 3.840 5.777 11.507", "Si -0.010 1.927 11.508", "Si -0.010 0.002 12.868", "Si 3.840 3.852 12.866", "Si 3.840 0.002 12.868", "Si -0.010 3.852 12.867", "Si 1.915 0.002 14.228", "Si 5.764 3.852 14.226", "Si 5.765 0.002 14.228", "Si 1.916 3.852 14.226", "Si 1.915 1.928 15.586", "Si 5.764 5.776 15.586", "Si 1.915 5.776 15.586", "Si 5.764 1.928 15.586", "Si 3.840 1.928 16.947", "Si -0.010 5.775 16.945", "Si 3.840 5.777 16.947", "Si -0.010 1.930 16.945", "Si -0.011 0.003 18.300", "Si 3.839 3.852 18.308", "Si 3.840 0.002 18.306", "Si -0.010 3.852 18.309", "Si 1.911 0.003 19.660", "Si 5.763 3.853 19.668", "Si 5.767 0.003 19.663", "Si 1.915 3.853 19.670", "Si 1.912 1.923 21.025", "Si 5.765 5.781 21.025", "Si 1.912 5.783 21.024", "Si 5.765 1.926 21.026", "Si 3.838 1.920 22.381", "Si -0.011 5.777 22.388", "Si 3.838 5.788 22.380", "Si -0.011 1.929 22.388", "Si -0.014 0.003 23.745", "Si 3.833 3.855 23.716", "Si 3.840 0.004 23.757", "Si -0.009 3.853 23.751", "Si 1.906 0.004 25.109", "Si 5.749 3.854 25.084", "Si 5.771 0.004 25.120", "Si 1.924 3.854 25.102", "Si 1.923 1.931 26.465", "Si 5.749 5.762 26.461", "Si 1.922 5.777 26.467", "Si 5.749 1.946 26.460", "Si 3.838 1.916 27.828", "Si -0.015 5.621 27.763", "Si 3.838 5.791 27.828", "Si -0.015 2.089 27.760", "Se -0.050 0.006 29.196", "Ge 3.814 3.854 29.221", "Si 3.880 0.004 29.181", "Si 0.015 3.854 29.274", "Ge 2.121 0.004 30.755", "Ge 5.774 3.855 30.650", "Si 5.617 0.004 30.722", "Si 1.910 3.854 30.657", "Si 1.928 1.972 32.057", "Si 5.758 5.786 32.044", "Si 1.928 5.737 32.058", "Si 5.759 1.923 32.043", "Si 3.847 1.921 33.412", "Si -0.010 5.761 33.390", "Si 3.847 5.789 33.413", "Si -0.010 1.949 33.390", "Ge -0.030 0.006 34.773", "Ge 3.829 3.855 34.810", "Si 3.863 0.005 34.777", "Si 0.015 3.855 34.775", "Ge 1.938 0.006 36.187", "Ge 5.804 3.856 36.203", "Si 5.748 0.006 36.188", "Si 1.894 3.855 36.195", "Si 1.914 1.948 37.572", "Si 5.773 5.804 37.575", "Si 1.915 5.762 37.571", "Si 5.773 1.907 37.575", "Si 3.843 1.911 38.922", "Si -0.005 5.765 38.930", "Si 3.843 5.800 38.922", "Si -0.006 1.946 38.931", "Ge -0.026 0.006 40.314", "Ge 3.821 3.855 40.303", "Si 3.863 0.006 40.305", "Si 0.012 3.856 40.307", "Ge 1.943 0.006 41.721", "Ge 5.788 3.855 41.716", "Si 5.746 0.006 41.717", "Si 1.898 3.856 41.715", "Si 1.918 1.951 43.098", "Si 5.765 5.799 43.097", "Si 1.918 5.760 43.098", "Si 5.766 1.912 43.097", "Si 3.842 1.913 44.452", "Si -0.009 5.761 44.450", "Si 3.842 5.798 44.452", "Si -0.008 1.950 44.450", "Ge -0.030 0.006 45.832", "Ge 3.820 3.856 45.834", "Si 3.859 0.006 45.831", "Si 0.009 3.856 45.831", "Ge 1.938 0.006 47.243", "Ge 5.788 3.856 47.244", "Si 5.744 0.006 47.240", "Si 1.894 3.855 47.241", "Si 1.914 1.951 48.623", "Si 5.764 5.801 48.623", "Si 1.914 5.760 48.622", "Si 5.764 1.910 48.623", "Si 3.838 1.914 49.976", "Si -0.011 5.764 49.977", "Si 3.839 5.796 49.976", "Si -0.011 1.946 49.977", "Ge -0.029 0.006 51.364", "Ge 3.821 3.855 51.364", "Si 3.854 0.005 51.351", "Si 0.005 3.855 51.351", "Ge 1.943 0.005 52.775", "Ge 5.792 3.855 52.775", "Si 5.736 0.005 52.760", "Si 1.886 3.855 52.760", "Si 1.911 1.957 54.147", "Si 5.761 5.806 54.147", "Si 1.911 5.753 54.147", "Si 5.761 1.903 54.147"]}, "notes_on_the_results": {"warnings": ["A form of the main sites' sort that r²SCAN puts up to 0.2 eV lower was set aside, in which an atom beside Se bonds to one beside its copy in the next cell. Where such forms were tried in a wider cell of bulk-like Si, they didn't survive."]}, "run_times": ["r²SCAN relaxation in our DFT code, 29 runs (160 to 320 atoms): 84 to 594 s each on 16 vCPUs (AMD EPYC, Intel Xeon).", "search of the dopant's sites with the learned potential PET-MAD (160 atoms): 250 s on 16 vCPUs (Intel Xeon).", "r²SCAN single point in our DFT code, 31 runs (2 to 160 atoms): 4 to 450 s each on 16 vCPUs (AMD EPYC).", "run in our DFT code that needed a larger machine (160 atoms): 154 s on 16 vCPUs (AMD EPYC).", "HSE06 single point in our DFT code (160 atoms): 221 s on 60 vCPUs (Intel Xeon).", "HSE06 single point in our DFT code, 4 runs (160 atoms): 167 to 222 s each on 32 vCPUs (AMD EPYC).", "HSE06 single point in our DFT code, 7 runs (2 to 160 atoms): 7 to 287 s each on 16 vCPUs (AMD EPYC).", "r²SCAN single point in our DFT code (320 atoms): 322 s on 60 vCPUs (Intel Xeon).", "r²SCAN single point in our DFT code, 3 runs (320 atoms): 349 to 439 s each on 32 vCPUs (AMD EPYC).", "r²SCAN band edges of a bulk crystal in our DFT code, 4 runs (2 to 8 atoms): 4 to 18 s each on 16 vCPUs (AMD EPYC).", "HSE06 band edges of a bulk crystal in our DFT code, 2 runs (2 to 8 atoms): 6 to 17 s each on 16 vCPUs (AMD EPYC)."]}